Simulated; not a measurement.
{"formula": "CuGaTe4Cl4", "space_group": "P2_1/c", "property": "spin–orbit splittings at the band edges", "method": {"name": "r²SCAN with spin–orbit coupling", "program": "dft", "known_error": "In our tests on 11 semiconductors with no atom heavier than tellurium, r²SCAN's split-off energies were typically 5% under the measured ones (in Carrier and Wei, arXiv:cond-mat/0403409), while its gaps are usually too narrow, and its spin splittings have had only one test against measurement (Sakano et al., arXiv:1205.3005)."}, "notes": ["The bands, and so the gap, were made self-consistent with spin–orbit coupling, with no atom moved.", "The crystal has an inversion, which with time reversal keeps every level twofold, so no band's spins are split.", "Coordinates of k are in the reciprocal axes of the conventional cell.", "The remaining notes are on the crystal's structure and ground state.", "r²SCAN+rVV10 puts Cu's and Ag's filled d levels too high, so such a compound's gap is typically 1 to 2 eV too narrow, and can close."], "structure": {"cell": {"a": 11.056, "b": 6.839, "c": 16.653, "beta": 112.78}, "sites": [["Cu", "4e", 0.0463, 0.2302, 0.3601], ["Ga", "4e", 0.3536, 0.2403, 0.0558], ["Te", "4e", 0.0214, 0.5882, 0.3913], ["Te", "4e", 0.1788, 0.1822, 0.2657], ["Te", "4e", 0.1807, 0.58, 0.2018], ["Te", "4e", 0.2347, 0.7432, 0.3602], ["Cl", "4e", 0.1666, 0.0829, 0.4998], ["Cl", "4e", 0.2891, 0.5469, 0.5808], ["Cl", "4e", 0.4305, 0.2428, 0.9542], ["Cl", "4e", 0.4844, 0.1273, 0.6754]], "relaxed_in": "r²SCAN+rVV10", "starting_structure": "a calculated one from the Materials Cloud three-dimensional crystals database, as copied in the data set Massive Atomic Diversity"}, "values": {"r²SCAN_gap_without_the_coupling_eV": 1.0, "r²SCAN_gap_with_the_coupling_eV": 0.97, "valence_top_at": "zone-boundary point k = (0.5, 0, 0)", "conduction_bottom_at": "near k = (0, 0.29, 0)", "valence_spin_splitting_meV": 0, "valence_spin_splitting_coefficient_α_eV_Å": 0, "conduction_spin_splitting_meV": 0, "conduction_spin_splitting_coefficient_α_eV_Å": 0}, "ground_state": {"method": "r²SCAN+rVV10", "program": "dft", "energy_above_hull_meV_per_atom": 0, "magnetic_order": "none"}, "notes_on_the_results": {"notes": ["Without the coupling, neither edge is a threefold level that lies clear of the other bands, so no split-off energy is given."]}, "run_times": {"this_property": ["r²SCAN single point, 2 runs (40 atoms): 15 s (36 k-points) and 18 s (12 k-points) on 16 vCPUs.", "r²SCAN single point with band energies, 3 runs (40 atoms, 12 k-points): from 40 s (bands at 20 k-points) to 2.0 min (bands at 56 k-points) on 16 vCPUs (Intel Xeon), summing to 4.0 min.", "r²SCAN+SOC single point with band energies (40 atoms, 12 k-points, with a search for the band edges over many further k-points): 2.6 min on 16 vCPUs (Intel Xeon).", "Together these used 1.9 vCPU-hours."]}}